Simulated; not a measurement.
{"formula": "Al2Mo3O12", "space_group": "Pbcn", "property": "core-level binding energy in X-ray photoemission", "of": {"line": "Al 2p3/2"}, "method": {"name": "HSE06 without the valence electrons' spin–orbit coupling, with a core electron taken out of one atom in a supercell of 68 atoms, and the valence electrons relaxed (ΔSCF)", "program": "dft", "known_error": "In our tests without moments, this calculation in HSE06 missed 25 measured lines of B to Ti by 0.45 eV on average, mostly on the low side."}, "notes": ["The hole leaves the supercell charged. The DFT code adds 0.64 eV for its periodic images, with the electrons' permittivity of 3.0 to 3.1 that it gives in r²SCAN.", "Counted from the valence band's top, an energy tells as much of that top as of the atom's charge, and a spectrum that is counted from the Fermi level would lie higher.", "The energies are the calculation's own, with no measured line to set their scale. In the supercell, the DFT code's search for a lower state of the electrons was off. Satellites, vibrations and surfaces are left out.", "The remaining notes are on the crystal's structure and ground state.", "In a wide-gap oxide of Ti, V, Nb, Ta, Mo or W, the gap in r²SCAN is typically 0 to 15% below the measured edge of absorption, by our tests."], "structure": {"cell": {"a": 12.54, "b": 9.047, "c": 9.129}, "sites": [["Al", "8d", 0.1195, 0.2502, 0.0356], ["Mo", "4c", 0, 0.5242, 0.25], ["Mo", "8d", 0.1452, 0.1019, 0.3799], ["O", "8d", 0.0207, 0.1795, 0.4239], ["O", "8d", 0.0628, 0.3652, 0.8826], ["O", "8d", 0.0965, 0.4101, 0.1667], ["O", "8d", 0.1401, 0.0907, 0.9069], ["O", "8d", 0.1723, 0.1365, 0.1935], ["O", "8d", 0.2439, 0.1802, 0.4929]], "relaxed_in": "r²SCAN", "starting_structure": "a calculated one from the Materials Project"}, "values": {"binding_energy_from_the_valence_band_top_eV": 70.89, "counted_from": "the valence band's top"}, "ground_state": {"method": "r²SCAN", "program": "dft", "energy_above_hull_meV_per_atom": 0, "magnetic_order": "none"}, "notes_on_the_results": {"notes": ["The same calculation in plain r²SCAN gives 73.21 eV. Part of that difference is the core's own, and alike in all of the element's crystals."]}, "run_times": {"this_property": ["HSE06 single point (68 atoms, 4 k-points): 4.2 min on 16 vCPUs (AMD EPYC).", "r²SCAN DFPT permittivity and Born charges with their ground state (68 atoms, 8 k-points): 6.6 min on 16 vCPUs (AMD EPYC).", "pydefect, image-charge correction: 1 s on 4 vCPUs (Intel Xeon).", "HSE06 ΔSCF core-level binding energy from a ground state and a spin-polarised core-hole run (68 atoms, 4 k-points): 10 min on 32 vCPUs (AMD EPYC).", "r²SCAN single point (68 atoms, 4 k-points): 21 s on 4 vCPUs (AMD EPYC).", "r²SCAN ΔSCF core-level binding energy from a ground state and a spin-polarised core-hole run (68 atoms, 4 k-points): 85 s on 16 vCPUs (Intel Xeon).", "Together these used 8.8 vCPU-hours."]}}